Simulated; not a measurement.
{"series": "Ions by the loss of I from CHₙBrI, in the gas", "what_changes": "the number of H ligands, n", "about": "These values are gathered from the members' own records, and the series may have further members that aren't given here. A pair of members is compared in the methods that have both. The methods disagree on it if two put it in opposite orders, each by more than any stated margin, and it's otherwise too close to tell if one is within that margin. Signs are counted likewise. A percentage is null where the mean size is within the margin. Agreement between methods doesn't show that they're right.", "quantities": [{"quantity": "the threshold at 0 K of dissociative attachment, with the electron on what is lost, in eV", "methods_and_checks": ["A threshold is the least energy that an electron has to bring for the parts at rest, with no barrier or resonance calculated, and a negative one means that the step gives out energy. Single points in PySCF, in a triple-zeta basis with diffuse functions (quadruple zeta for CCSD(T)), on ωB97X-D3(BJ) structures, with a shared spin–orbit shift and, unless the value is vertical, zero-point energy. A member may never have been made. Each ion has the lowest form that any start reached. Other isomers weren't searched for, and may lie lower. Thresholds of attachment aren't checked against measurements."], "members": [{"member": "e⁻ + CBrI → CBr + I⁻", "ωB97M-V": -1.01, "PBE0-D3(BJ)": -0.88, "r²SCAN-D4": -0.91, "B2GP-PLYP-D3(BJ)": -0.92, "CCSD(T)": -0.95}, {"member": "e⁻ + CHBrI → CHBr + I⁻", "note": "The methods disagree on the spin of CHBr: the triplet is lower in PBE0-D3(BJ), by up to 0.05 eV. The relaxed CHBr is taken as the singlet in every method. In the reference determinant of CCSD(T), CHBr is a mixture of spins (⟨S²⟩ is 0.43, against 0.00 for a pure singlet), which makes CCSD(T) less sure.", "ωB97M-V": -0.63, "PBE0-D3(BJ)": -0.28, "r²SCAN-D4": -0.47, "B2GP-PLYP-D3(BJ)": -0.44, "CCSD(T)": -0.58}, {"member": "e⁻ + CH2BrI → CH2Br + I⁻", "ωB97M-V": -0.85, "PBE0-D3(BJ)": -0.85, "r²SCAN-D4": -1.03, "B2GP-PLYP-D3(BJ)": -0.81, "CCSD(T)": -0.84}], "agreement": {"margin": 0.05, "all methods": {"on_each_member's_sign": {"agree": 3, "disagree": 0}, "on_each_pair's_order": {"agree": 2, "disagree": 1}}, "PBE0-D3(BJ) against ωB97M-V": {"on_each_member's_sign": {"agree": 3, "disagree": 0}, "on_each_pair's_order": {"agree": 2, "disagree": 0, "too_close_to_tell": 1}, "mean_difference": 0.16, "mean_absolute_difference_as_percent_of_the_mean_size": 19.3, "mean_absolute_difference_in_changes_between_members_as_percent_of_their_mean_size": 92.1}, "r²SCAN-D4 against ωB97M-V": {"on_each_member's_sign": {"agree": 3, "disagree": 0}, "on_each_pair's_order": {"agree": 2, "disagree": 1}, "mean_difference": 0.0267, "mean_absolute_difference_as_percent_of_the_mean_size": 17.7, "mean_absolute_difference_in_changes_between_members_as_percent_of_their_mean_size": 89.5}, "B2GP-PLYP-D3(BJ) against ωB97M-V": {"on_each_member's_sign": {"agree": 3, "disagree": 0}, "on_each_pair's_order": {"agree": 3, "disagree": 0}, "mean_difference": 0.107, "mean_absolute_difference_as_percent_of_the_mean_size": 12.9, "mean_absolute_difference_in_changes_between_members_as_percent_of_their_mean_size": 39.5}, "CCSD(T) against ωB97M-V": {"on_each_member's_sign": {"agree": 3, "disagree": 0}, "on_each_pair's_order": {"agree": 3, "disagree": 0}, "mean_difference": 0.04, "mean_absolute_difference_as_percent_of_the_mean_size": 4.8, "mean_absolute_difference_in_changes_between_members_as_percent_of_their_mean_size": 13.2}}}, {"quantity": "the threshold at 0 K of dissociative ionisation, in eV", "methods_and_checks": ["A threshold is the least energy that an electron has to bring for the parts at rest, with no barrier or resonance calculated, and a negative one means that the step gives out energy. Single points in PySCF, in a triple-zeta basis with diffuse functions (quadruple zeta for CCSD(T)), on ωB97X-D3(BJ) structures, with a shared spin–orbit shift and, unless the value is vertical, zero-point energy. A member may never have been made. Each ion has the lowest form that any start reached. Other isomers weren't searched for, and may lie lower. The check that follows covers only the members that are marked as within it. On 16 measured thresholds of dissociative ionisation (of halomethanes, three hydrides and three carbonyls), ωB97M-V is off by a mean of 0.25 eV (2.1%), which passes the limit of 3% that was set beforehand, as do its trends."], "members": [{"member": "e⁻ + CBrI → CBr⁺ + I + 2 e⁻", "note": "It's within the check.", "ωB97M-V": 10.6, "PBE0-D3(BJ)": 11.01, "r²SCAN-D4": 11.03, "B2GP-PLYP-D3(BJ)": 10.71, "CCSD(T)": 10.61}, {"member": "e⁻ + CHBrI → CHBr⁺ + I + 2 e⁻", "ωB97M-V": 11.29, "PBE0-D3(BJ)": 11.52, "r²SCAN-D4": 11.46, "B2GP-PLYP-D3(BJ)": 11.31, "CCSD(T)": 11.3}, {"member": "e⁻ + CH2BrI → CH2Br⁺ + I + 2 e⁻", "note": "It's within the check.", "ωB97M-V": 10.64, "PBE0-D3(BJ)": 10.83, "r²SCAN-D4": 10.77, "B2GP-PLYP-D3(BJ)": 10.67, "CCSD(T)": 10.66}], "agreement": {"margin": 0.05, "all methods": {"on_each_member's_sign": {"agree": 3, "disagree": 0}, "on_each_pair's_order": {"agree": 2, "disagree": 0, "too_close_to_tell": 1}}, "PBE0-D3(BJ) against ωB97M-V": {"on_each_member's_sign": {"agree": 3, "disagree": 0}, "on_each_pair's_order": {"agree": 2, "disagree": 0, "too_close_to_tell": 1}, "mean_difference": 0.277, "mean_absolute_difference_as_percent_of_the_mean_size": 2.6, "mean_absolute_difference_in_changes_between_members_as_percent_of_their_mean_size": 31.9}, "r²SCAN-D4 against ωB97M-V": {"on_each_member's_sign": {"agree": 3, "disagree": 0}, "on_each_pair's_order": {"agree": 2, "disagree": 0, "too_close_to_tell": 1}, "mean_difference": 0.243, "mean_absolute_difference_as_percent_of_the_mean_size": 2.2, "mean_absolute_difference_in_changes_between_members_as_percent_of_their_mean_size": 43.5}, "B2GP-PLYP-D3(BJ) against ωB97M-V": {"on_each_member's_sign": {"agree": 3, "disagree": 0}, "on_each_pair's_order": {"agree": 2, "disagree": 0, "too_close_to_tell": 1}, "mean_difference": 0.0533, "mean_absolute_difference_as_percent_of_the_mean_size": 0.5, "mean_absolute_difference_in_changes_between_members_as_percent_of_their_mean_size": 13.0}, "CCSD(T) against ωB97M-V": {"on_each_member's_sign": {"agree": 3, "disagree": 0}, "on_each_pair's_order": {"agree": 2, "disagree": 0, "too_close_to_tell": 1}, "mean_difference": 0.0133, "mean_absolute_difference_as_percent_of_the_mean_size": 0.1, "mean_absolute_difference_in_changes_between_members_as_percent_of_their_mean_size": 1.4}}}, {"quantity": "the threshold at 0 K of dissociative attachment, with the electron on what remains, in eV", "methods_and_checks": ["A threshold is the least energy that an electron has to bring for the parts at rest, with no barrier or resonance calculated, and a negative one means that the step gives out energy. Single points in PySCF, in a triple-zeta basis with diffuse functions (quadruple zeta for CCSD(T)), on ωB97X-D3(BJ) structures, with a shared spin–orbit shift and, unless the value is vertical, zero-point energy. A member may never have been made. Each ion has the lowest form that any start reached. Other isomers weren't searched for, and may lie lower. Thresholds of attachment aren't checked against measurements."], "members": [{"member": "e⁻ + CBrI → CBr⁻ + I", "ωB97M-V": 0.46, "PBE0-D3(BJ)": 0.55, "r²SCAN-D4": 0.47, "B2GP-PLYP-D3(BJ)": 0.53, "CCSD(T)": 0.53}, {"member": "e⁻ + CHBrI → CHBr⁻ + I", "ωB97M-V": 0.88, "PBE0-D3(BJ)": 1.1, "r²SCAN-D4": 1.0, "B2GP-PLYP-D3(BJ)": 0.99, "CCSD(T)": 0.88}, {"member": "e⁻ + CH2BrI → CH2Br⁻ + I", "ωB97M-V": 1.18, "PBE0-D3(BJ)": 1.39, "r²SCAN-D4": 1.28, "B2GP-PLYP-D3(BJ)": 1.3, "CCSD(T)": 1.2}], "agreement": {"margin": 0.05, "all methods": {"on_each_member's_sign": {"agree": 3, "disagree": 0}, "on_each_pair's_order": {"agree": 3, "disagree": 0}}, "PBE0-D3(BJ) against ωB97M-V": {"on_each_member's_sign": {"agree": 3, "disagree": 0}, "on_each_pair's_order": {"agree": 3, "disagree": 0}, "mean_difference": 0.173, "mean_absolute_difference_as_percent_of_the_mean_size": 20.6, "mean_absolute_difference_in_changes_between_members_as_percent_of_their_mean_size": 18.1}, "r²SCAN-D4 against ωB97M-V": {"on_each_member's_sign": {"agree": 3, "disagree": 0}, "on_each_pair's_order": {"agree": 3, "disagree": 0}, "mean_difference": 0.0767, "mean_absolute_difference_as_percent_of_the_mean_size": 9.1, "mean_absolute_difference_in_changes_between_members_as_percent_of_their_mean_size": 15.3}, "B2GP-PLYP-D3(BJ) against ωB97M-V": {"on_each_member's_sign": {"agree": 3, "disagree": 0}, "on_each_pair's_order": {"agree": 3, "disagree": 0}, "mean_difference": 0.1, "mean_absolute_difference_as_percent_of_the_mean_size": 11.9, "mean_absolute_difference_in_changes_between_members_as_percent_of_their_mean_size": 6.9}, "CCSD(T) against ωB97M-V": {"on_each_member's_sign": {"agree": 3, "disagree": 0}, "on_each_pair's_order": {"agree": 3, "disagree": 0}, "mean_difference": 0.03, "mean_absolute_difference_as_percent_of_the_mean_size": 3.6, "mean_absolute_difference_in_changes_between_members_as_percent_of_their_mean_size": 9.7}}}]}